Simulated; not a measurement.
{"formula": "FePtO2", "space_group": "R-3m", "property": "band gap", "method": {"name": "HSE06, without phonons or spin–orbit coupling", "program": "dft", "known_error": "In our tests HSE06 left no gap in two magnets that are measured to have one of about 1 eV or more."}, "notes": ["The calculation keeps the crystal's symmetry, so it could miss a gap that needs orbitals or charges to order, or atoms to pair.", "The remaining notes are on the crystal's structure and ground state.", "r²SCAN+U can choose the wrong magnetic order, or give one to a crystal that really has none."], "caution": "Some of these results are doubtful; see the notes after them.", "values": {"band_gap_eV": 0.0, "sizes_of_the_largest_moments_within_atomic_spheres_μB": {"Fe": 3.99}}, "structure": {"cell": {"a": 2.959, "c": 18.379}, "sites": [["Fe", "3a", 0, 0, 0], ["Pt", "3b", 0, 0, 0.5], ["O", "6c", 0, 0, 0.3907]], "relaxed_in": "r²SCAN+U (U = 2.5 eV on Fe)", "starting_structure": "a calculated one from the Open Quantum Materials Database"}, "ground_state": {"method": "r²SCAN+U", "program": "dft", "energy_above_hull_meV_per_atom": 72, "band_gap_eV": 0.0, "band_gap_with_spin_orbit_eV": 0.0, "magnetic_order": "antiferromagnetic"}, "notes_on_the_results": {"notes": ["Those differ slightly, which adds to the error of any difference between the runs, and can by itself fail a check.", "The remaining notes are on the crystal's structure and ground state.", "In its magnetic order, a distortion strains the crystal by up to 0.3% and shifts atoms by up to 0.01 Å, which is averaged out in the structure that is given.", "The crystal comes out as a metal with its U, which suits insulators: a U favours moments, and an order of charges or orbitals that would open a gap can be missed."]}, "run_times": {"this_property": ["HSE06 single point with band energies (16 atoms, 100 k-points, bands at 11 k-points, spin-polarised): 2.4 min on 16 vCPUs (AMD EPYC).", "PBEsol+U single point, 2 runs (16 atoms, 15 k-points, spin-polarised): 8 to 9 s each on 4 vCPUs (AMD EPYC).", "PBEsol+U search for the lowest filling of the orbitals (16 atoms, 15 k-points, spin-polarised, light settings): 35 s on 4 vCPUs (AMD EPYC).", "HSE06 single point with band energies (16 atoms, 100 k-points, bands at 11 k-points, spin-polarised): 18 min on 16 vCPUs (AMD EPYC).", "Together these used 5.4 vCPU-hours."]}}